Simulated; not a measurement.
{"formula": "Ca2AgSbS4", "space_group": "Fmm2", "property": "infrared spectrum", "method": {"name": "r²SCAN, from the harmonic vibrations at Γ and the Born charges", "program": "dft", "known_error": "In our tests of r²SCAN on 200 measured infrared and Raman lines of 41 crystals, half of the frequencies were within 1.6% and nine in ten within 7%, soft ones worst, but no intensity was compared with a measurement."}, "notes": ["By symmetry, the optical modes are 3A2, seen in Raman spectra alone; and 6A1 + 6B1 + 6B2, seen in both Raman and infrared spectra.", "Only a few kinds of bond are examined in naming a mode's motion, so it may also stretch others.", "The lines are at their harmonic, transverse frequencies, and a negative one is imaginary. Stability away from Γ wasn't calculated. Intensities are areas, averaged over directions and for a mole of the formula as it's written. A relative one has the largest as 100, and is null where symmetry forbids the line. Brackets give the direction of the field that is absorbed. Only the main shares of the kinetic energy are given.", "The values leave out spin–orbit coupling.", "The remaining notes are on the crystal's structure and ground state.", "r²SCAN puts Cu's and Ag's filled d levels too high, so such a compound's gap is typically 0.6 to 1.1 eV too narrow, and can close."], "caution": "Some of these results are doubtful; see the notes after them.", "values": {"infrared_active_lines": 18, "strongest_line_cm-1": 254, "its_intensity_km_per_mol": 678, "total_intensity_km_per_mol": 4020, "highest_polar_longitudinal_frequency_cm-1": 324, "lines": [{"frequency_cm-1": -15, "symmetry": "B2 (∥ b)", "relative_intensity": 46, "raman_active": true, "kinetic_energy": "Ag 66%, S 26%"}, {"frequency_cm-1": 47, "symmetry": "A1 (∥ c)", "relative_intensity": 0, "raman_active": true, "kinetic_energy": "Ag 73%"}, {"frequency_cm-1": 56, "symmetry": "B1 (∥ a)", "relative_intensity": 0, "raman_active": true, "kinetic_energy": "Ag 67%"}, {"frequency_cm-1": 87, "symmetry": "B1 (∥ a)", "relative_intensity": 1, "raman_active": true, "kinetic_energy": "Sb 45%, Ca 29%, S 24%"}, {"frequency_cm-1": 91, "symmetry": "A1 (∥ c)", "relative_intensity": 4, "raman_active": true, "kinetic_energy": "Sb 36%, Ca 33%, S 30%"}, {"frequency_cm-1": 103, "symmetry": "B2 (∥ b)", "relative_intensity": 77, "raman_active": true, "kinetic_energy": "Sb 69%, S 18%", "motion": "stretches Sb–S"}, {"frequency_cm-1": 145, "symmetry": "B2 (∥ b)", "relative_intensity": 55, "raman_active": true, "kinetic_energy": "S 50%, Ca 50%"}, {"frequency_cm-1": 150, "symmetry": "A2", "relative_intensity": null, "raman_active": true, "kinetic_energy": "Ca 70%, S 30%"}, {"frequency_cm-1": 154, "symmetry": "B1 (∥ a)", "relative_intensity": 26, "raman_active": true, "kinetic_energy": "S 89%"}, {"frequency_cm-1": 160, "symmetry": "B2 (∥ b)", "relative_intensity": 35, "raman_active": true, "kinetic_energy": "Ca 63%, S 34%"}, {"frequency_cm-1": 175, "symmetry": "A1 (∥ c)", "relative_intensity": 21, "raman_active": true, "kinetic_energy": "S 86%"}, {"frequency_cm-1": 177, "symmetry": "B1 (∥ a)", "relative_intensity": 3, "raman_active": true, "kinetic_energy": "Ca 95%"}, {"frequency_cm-1": 192, "symmetry": "A1 (∥ c)", "relative_intensity": 5, "raman_active": true, "kinetic_energy": "S 100%", "motion": "stretches Sb–S"}, {"frequency_cm-1": 230, "symmetry": "A2", "relative_intensity": null, "raman_active": true, "kinetic_energy": "S 92%"}, {"frequency_cm-1": 240, "symmetry": "B1 (∥ a)", "relative_intensity": 60, "raman_active": true, "kinetic_energy": "S 62%, Ca 38%"}, {"frequency_cm-1": 241, "symmetry": "A1 (∥ c)", "relative_intensity": 71, "raman_active": true, "kinetic_energy": "S 62%, Ca 38%"}, {"frequency_cm-1": 248, "symmetry": "B2 (∥ b)", "relative_intensity": 14, "raman_active": true, "kinetic_energy": "S 67%, Ca 33%"}, {"frequency_cm-1": 254, "symmetry": "B1 (∥ a)", "relative_intensity": 100, "raman_active": true, "kinetic_energy": "S 78%, Sb 20%", "motion": "stretches Sb–S"}, {"frequency_cm-1": 259, "symmetry": "A2", "relative_intensity": null, "raman_active": true, "kinetic_energy": "S 78%, Ca 22%"}, {"frequency_cm-1": 265, "symmetry": "B2 (∥ b)", "relative_intensity": 30, "raman_active": true, "kinetic_energy": "S 76%, Ca 24%"}, {"frequency_cm-1": 287, "symmetry": "A1 (∥ c)", "relative_intensity": 43, "raman_active": true, "kinetic_energy": "S 85%", "motion": "stretches Sb–S"}]}, "structure": {"cell": {"a": 7.994, "b": 11.362, "c": 8.059}, "sites": [["Ag", "4a", 0, 0, 0], ["Ca", "8b", 0.25, 0.25, 0.2162], ["Sb", "4a", 0, 0, 0.4883], ["S", "8c", 0, 0.2444, 0.4684], ["S", "8d", 0.2283, 0, 0.6943]], "relaxed_in": "r²SCAN", "starting_structure": "a calculated one from the Alexandria database"}, "ground_state": {"method": "r²SCAN", "program": "dft", "energy_above_hull_meV_per_atom": 13, "magnetic_order": "none"}, "notes_on_the_results": {"notes": ["The Born charges, as means over directions and each element's atoms, are 1.56 for Ag, 2.33 for Ca, 4.07 for Sb and −2.57 for S. A line's dipole needn't follow from the mean Born charges, since their principal values run from 1.22 to 1.87 for Ag, from 2.77 to 5.75 for Sb and from −3.86 to −1.55 for S.", "The lowest vibration at Γ, at 15i cm⁻¹, is too near zero to tell whether the crystal would distort."]}, "run_times": {"this_property": ["r²SCAN DFPT Γ-point phonons, permittivity and Born charges with their ground state (8 atoms, 128 k-points, 432-point k-mesh for the density and further k-points of its own for the field's response): 87 s on 16 vCPUs (AMD EPYC).", "r²SCAN DFPT Γ-point phonons with their ground state (8 atoms, 576 k-points): 66 s on 16 vCPUs (AMD EPYC).", "Together these used 41 vCPU-minutes."]}}